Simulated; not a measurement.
{"formula": "FrSc(SeO4)2", "space_group": "P-3", "property": "point defect", "of": {"defect": "Zn on Sc's site"}, "method": {"name": "r²SCAN supercell at one k-point, searched from several starting structures in PBEsol, corrected for its size, and set against HSE06's band edges", "program": "VASP 6.6.1, with our DFT code for the band edges and the permittivity, and pydefect 0.10.1 for the correction", "known_error": "Twenty-four acceptors' levels were 0.26 eV from measured ones on average, and mostly too deep, and localised holes were up to 0.8 eV too deep; formation energies were 0.5 eV off for Schottky and Frenkel pairs, nearly all in halides, and a like calculation of neutral oxygen vacancies was 0.8 eV off."}, "notes": ["Charges from +1 to −1 were calculated, in a supercell of 48 atoms whose images lie 10.5 Å apart. There, at one mean-value k-point, away from Γ, VASP relaxed eight defect structures with PBEsol, and then, with r²SCAN, the best at each charge that the defect held. A relaxation stops, often at its first step in the second functional, once it is predicted to gain under 4 meV more in the first or 8 meV in the second, and that gain is counted. One that runs out of steps may have up to 50 meV left. The size correction (after Kumagai and Oba) uses a static permittivity of 7.2 to 7.3 by axis.", "The remaining notes are on the crystal's structure and ground state.", "Nearly all the compounds of Fr from which the hull is built are copies of like elements' compounds, so a missing competing phase is likelier than usual.", "The gap in r²SCAN is typically 20 to 30% too narrow, by our tests."], "caution": "Some of these results are doubtful; see the notes after them.", "structure": {"cell": {"a": 5.263, "c": 9.144}, "sites": [["Fr", "1a", 0, 0, 0], ["Sc", "1b", 0, 0, 0.5], ["Se", "2d", "1/3", "2/3", 0.304], ["O", "2d", "1/3", "2/3", 0.1271], ["O", "6g", 0.0678, 0.3486, 0.3646]], "relaxed_in": "r²SCAN", "starting_structure": "a guess, made by putting other elements into another crystal's structure, with its cell estimated from like compounds, by learned potentials and a fit to DFT's volumes"}, "values": {"host_band_gap_eV": 6.21, "stable_charges": [0, -1], "further_charges_may_be_stable": true, "transition_levels": [{"charges": "0/-1", "above_valence_band_eV": 1.89, "below_conduction_band_eV": 4.32, "kind": "hole localised at the defect"}], "formation_energy_with_fermi_level_at_valence_band_top_eV": {"0": 1.51, "-1": 3.4}, "formation_energy_with_fermi_level_in_mid_gap_eV": 0.29, "growth_for_these_energies": {"chemical_potentials_from_elements_at_0_K_eV": {"Zn": -3.26, "Sc": -9.66}, "in_equilibrium_with": ["solid Fr₂SeO₄ (structure by analogy)", "solid ZnSe₂O₅ from the Materials Project", "solid ZnSeO₃ from the Materials Project", "solid FrSc(SeO₃)₂ (structure by analogy)"]}, "unpaired_electrons": {"0": 1, "-1": 0}, "capture_of_a_carrier": {"charge_before": 0, "captures": "electron", "zero_phonon_line_eV": 4.32, "relaxation_energy_eV": 1.57, "mean_phonon_energy_meV": 53, "huang_rhys_factor": 29.4, "classical_barrier_to_nonradiative_capture_eV": 1.2, "emission_peak_if_radiative_eV": 2.75, "emission_width_at_300_K_eV": 0.78}}, "ground_state": {"method": "r²SCAN", "program": "our DFT code", "energy_above_hull_meV_per_atom": 0, "magnetic_order": "none"}, "notes_on_the_results": {"notes": ["Aligned by the mean electrostatic potential, HSE06's valence-band top lies 0.83 eV below r²SCAN's, and its conduction-band bottom 0.55 eV above r²SCAN's, whose gap is 4.83 eV with the supercell's settings. These values leave out spin–orbit coupling, which narrows the ground state's gap by 0.04 eV. Unless it is said below, a deep level stays put while those edges move, so its depth changes by that edge's shift.", "At the level (0/−1) the hole is localised on a pair of O that were 2.69 Å apart. Its energy is taken from the orbital that it empties, in the distorted cell with that orbital filled, since r²SCAN would spread it out, and moves with the valence-band top from r²SCAN to HSE06. It isn't known whether the defect can turn positive, since no starting structure put a second hole into the first one's distortion.", "At a charge of −1, it has 6 O at 2.09 Å, where Sc had 6 O at 2.09 Å. At a charge of 0 the defect has the localised hole. It is shared by two O, which close from 2.69 to 2.43 Å and hold 59% and 33% of its orbital.", "By these energies the crystal can't form from O₂ at 1000 K and 1 bar (−1.10 eV for O), so the growth that needs the least of that gas is taken, whether or not it is the best.", "At a charge of 0 the defect can capture an electron from the conduction-band bottom, which frees 4.32 eV. The atoms then move, by 6.2 amu^½ Å in mass-weighted distance, and give 1.57 eV to phonons, so the emission peaks at 2.75 eV. Of that relaxation, 0.44 eV is the correction for the cell's size, mostly for the ions' polarisation beyond it. The motion and its forces are only those within the cell. By the forces that set off that motion, the phonons' mean energy is 53 meV, and so the Huang–Rhys factor is 29. That makes the band 0.68 eV wide at half its height in the cold, and 0.78 eV at 300 K. The two states' parabolas cross 1.2 eV up, which is the classical barrier to capture without light. Any error in HSE06's gap passes into these energies. Stiff modes rule the phonons' mean energy, so the Huang–Rhys factor is a lower bound. The electron is taken from its band's edge, though by this method it first traps itself in this crystal, by 1.53 eV, which would lower the zero-phonon line by as much. In our tests in GaN, this method's emission peaks were 0.15 to 0.9 eV too low.", "At a charge of +1 at least one starting structure didn't settle, or rearranged the whole cell, and is left out.", "These further numbers aren't settled. A state at a charge of +1 isn't counted, since this method can't put a further, loosely held hole on the same footing as the trapped first one. If it is counted, then by r²SCAN's own states, at +1, 0 and −1, without the trapped one, (+1/−1) lies 1.04 eV above the valence-band top.", "By this method a hole also traps itself in the perfect crystal, by 1.12 eV, so no more than the rest of its depth binds it to the defect.", "With the Fermi level less than 2.81 eV below the conduction-band bottom its energy is below zero, so it would form until it had pushed the Fermi level back.", "Only the nearest neighbours are listed, so longer bonds may be left out. HSE06 often makes so wide a gap too narrow, by a few tenths of an eV or, in the widest, by over 2 eV, so levels may lie further from one edge or both than is given, and one just inside the true gap may be missed. The edges' error also passes into the formation energies of charged states, and of those with a shallow or localised carrier."]}, "run_times": {"this_property": ["Our DFT code, r²SCAN single point (12 atoms, 48 k-points): 10 s on 4 vCPUs (Intel Xeon).", "Our DFT code, HSE06 single point (12 atoms, 32 k-points): 19 s on 16 vCPUs (AMD EPYC).", "Our DFT code, r²SCAN single point with band energies (12 atoms, 144 k-points, bands at 4 k-points): 18 s on 4 vCPUs (Intel Xeon).", "Our DFT code, r²SCAN DFPT Γ-point phonons, permittivity and Born charges with their ground state (12 atoms, 48 k-points, 4×4×4 k-mesh for the field's response in a reduced basis, 128-point k-mesh for the sum of the electric susceptibility): 4.0 min on 16 vCPUs (Intel Xeon).", "pydefect, finite-size charge corrections, 12 runs: 2 to 4 s each on 4 vCPUs (Intel Xeon), summing to 27 s.", "Its runs, timed or not, include those on the perfect crystal, and any on an element, but not those behind its hull of competing phases."]}}